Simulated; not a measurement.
{"formula": "BaAg4Cu3F12", "space_group": "Im-3", "property": "magnetocrystalline anisotropy and orbital moments", "method": {"name": "r²SCAN with spin–orbit coupling, by second variation with a local stand-in for r²SCAN's exchange–correlation kernel in the spins' response", "program": "dft", "known_error": "Our tests hardly cover such a crystal, and so don't give its error."}, "notes": ["These values belong to the calculated collinear order, which may well not be the real one, and another order would have others.", "The crystal and its order are cubic, so to second order in the coupling no direction is favoured. The fourth-order constant that is left isn't calculated.", "Orbital moments are means over a site's atoms, within atomic spheres, in second variation, and positive where parallel to the atom's spin.", "The finest k-mesh has 64 points, with 166 empty bands and a smearing of 0.05 eV.", "The remaining notes are on the crystal's structure and ground state.", "In our tests on five chlorides and bromides, the gap in r²SCAN with a U was up to 1.5 eV too narrow. We have tested no fluoride, whose gap may be several eV too narrow.", "r²SCAN+U can choose the wrong magnetic order, or give one to a crystal that really has none.", "Where Cu is beyond divalent, the gap and the moments can be false: r²SCAN with a U gave both to LaCuO₃, whose films are paramagnetic metals (Wang et al., arXiv:2504.07369, 2025)."], "caution": "Some of these results are doubtful; see the notes after them.", "values": {"anisotropy_constant_MJ_per_m3": null, "spin_magnetisation_T": 0.12, "orbital_moments_μB": {"spins along a": {"Ag": 0.006, "Cu": 0.048}}}, "structure": {"cell": {"a": 8.427}, "sites": [["Ag", "8c", 0.25, 0.25, 0.25], ["Ba", "2a", 0, 0, 0], ["Cu", "6b", 0, 0.5, 0.5], ["F", "24g", 0, 0.1497, 0.332]], "relaxed_in": "r²SCAN+U (U = 3 eV on Cu)", "starting_structure": "a calculated one from the Alexandria database"}, "ground_state": {"method": "r²SCAN+U", "program": "dft", "energy_above_hull_meV_per_atom": 102, "magnetic_order": "ferromagnetic", "kind_of_order_is_decided_in_this_method": false}, "notes_on_the_results": {"notes": ["These values may be far off, even in sign, since it is an insulator whose Cu has 5 of one spin's d orbitals, and 4 of the other's, over 80% full.", "Spin–orbit coupling is added to the collinear state by second variation. In r²SCAN the spin moments within atomic spheres are Ag 0.03, Cu 0.72, F 0.06 μB. This calculation leaves out the U, so its moments and gap differ from the ground state's. Without spin–orbit coupling, and on a rough k-mesh, the gap is about 0.9 eV.", "The remaining notes are on the crystal's structure and ground state.", "The magnetic order is undecided, since the lowest states are too close to rank with confidence.", "The gap depends on the order: in r²SCAN+U and on the same k-points, another state, with opposed spins and no net moment, has a gap that is 0.09 eV wider."]}, "run_times": {"this_property": ["r²SCAN single point with force-theorem magnetic anisotropy, 2 runs (20 atoms, spin-polarised): 49 s (32 k-points) and 59 s (4×4×4 k-mesh) on 4 vCPUs."]}}